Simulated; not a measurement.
{"formula": "Fe6ZnGe", "space_group": "P-6m2", "property": "magnetocrystalline anisotropy and orbital moments", "method": {"name": "r²SCAN with spin–orbit coupling, in the projected form, by second variation, summed by tetrahedra, without the spins' canting", "program": "dft", "known_error": "On 20 ferromagnetic metals in our tests, given their measured structures and orders, it had the measured easy direction for 16 and the anisotropy constant within a factor of two for 10, but another order can reverse its sign. r²SCAN has no unique form for spins that can tilt. On 60 random magnets with small cells, in the DFT code but with smearing, older PAW data and coarser k-meshes, the spin–orbit part in its multicollinear form, which we trust less, differed from the projected form's by a median of 21%, and had the other sign for 6."}, "notes": ["The anisotropy is for 0 K, and includes the dipolar energy. We haven't tested the orbital moments against measurements.", "An element's sites are numbered as they come in the structure.", "The remaining notes are on the crystal's structure and ground state.", "r²SCAN puts the magnetic metals Cr, Fe and Co too low in energy beside many of their compounds, so one that has been made can seem unstable, most of all where that element is among its competing phases.", "r²SCAN can give a metal moments that are too large, or that the real one lacks, and can choose the wrong order."], "structure": {"cell": {"a": 5.168, "c": 4.216}, "sites": [["Fe", "3j", 0.5067, 0.4933, 0], ["Fe", "3k", 0.8268, 0.1732, 0.5], ["Zn", "1a", 0, 0, 0], ["Ge", "1d", "1/3", "2/3", 0.5]], "relaxed_in": "r²SCAN", "starting_structure": "a calculated one from the Alexandria database"}, "values": {"anisotropy_constant_MJ_per_m3": -1.04, "anisotropy_energy_meV_per_magnetic_atom": -0.11, "easy_plane_at_right_angles_to": "c", "direction_is_clear_of_the_k_point_error": true, "field_that_turns_it_out_of_the_plane_T": 1.4, "spin_magnetisation_T": 1.82, "orbital_moments_μB": {"spins along c": {"Fe1": 0.053, "Fe2": 0.054, "Zn": -0.002}, "spins along a": {"Fe1": 0.056, "Fe2": 0.053, "Zn": -0.003}}}, "ground_state": {"method": "r²SCAN", "program": "dft", "energy_above_hull_meV_per_atom": 45, "magnetic_order": "ferromagnetic"}, "notes_on_the_results": {"notes": ["Spin–orbit coupling is added to the collinear state by second variation. In r²SCAN the spin moments within atomic spheres are Fe1 2.69, Fe2 2.68, Zn −0.11, Ge −0.15 μB.", "The spins lie in the plane at right angles to c. Along c they cost 0.105 meV per magnetic atom more, so K = −1.04 MJ/m³, to within about 0.14 from the k-points and how they are summed.", "In meV per magnetic atom, the energy along a less that along c is made of −0.082 from spin–orbit coupling in second variation with smearing, −0.029 from removing the smearing and +0.006 from the dipolar fields between the atoms (without a sample's shape). Half the change in each element's spin–orbit energy is Fe −0.064, Zn −0.006, Ge −0.013. That splits what two elements cause together equally between them, and would add up to the first part if second order were exact.", "Orbital moments are means over a site's atoms, projected on orthogonalised (Löwdin) atomic orbitals, in second variation, and positive where parallel to the atom's spin.", "As a magnet it has no easy axis, and so no magnetic hardness.", "The dipolar part is summed over the spin density of the run without spin–orbit coupling. It leaves out each atom's field on itself, taking an atom to be all the points that lie nearest to it. With touching spheres as the atoms, it would be +0.005 meV per magnetic atom, in place of +0.006.", "In its projected form, r²SCAN sees the spin density only along the direction that is being tested, so a tilt of the spins away from that direction has no exchange field. Symmetry lets the spins cant when they lie along some of these directions. The projected form leaves out the energy of that canting, which can exceed the whole anisotropy, and reverse its sign.", "The finest k-mesh has 11,907 points. The directions' energies are summed on it by tetrahedra, which have no smearing but converge more slowly with the k-mesh. The density, the spin and orbital moments and the elements' shares have a Gaussian smearing of 0.1 eV. The PAW data and the cutoff, of 561 eV, are the defaults of the DFT code."]}, "run_times": {"this_property": ["r²SCAN single point (8 atoms, 441 k-points, spin-polarised): 24 s on 4 vCPUs (Intel Xeon).", "NumPy and SciPy, dipolar sum over the spin density: 4 s on 4 vCPUs (Intel Xeon).", "r²SCAN single point with force-theorem magnetic anisotropy, continued from the converged state, 2 runs (8 atoms, 441 k-points, spin-polarised): 3.6 min (3,528-point k-mesh for the non-self-consistent bands) and 7.4 min (11,907-point k-mesh for the non-self-consistent bands) on 4 vCPUs (Intel Xeon).", "Together these used 46 vCPU-minutes."]}}